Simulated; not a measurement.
{"formula": "MgPt3Si", "space_group": "Cm", "property": "plasma frequency and Fermi velocity", "method": {"name": "r²SCAN", "program": "The DFT code and BoltzTraP2 26.3.1", "known_error": "In our tests on 28 metals, its plasma frequencies missed the measured ones by 13% in the median and were mostly too high, most of all in the magnets Fe and FeSn, at 1.7 and 2.6 times the measured."}, "notes": ["BoltzTraP2 interpolated the bands from 355 irreducible k-points. The sums over the Fermi surface are at 300 K, without spin–orbit coupling. The plasma frequency is Drude's, unscreened. All electrons are taken to have one mean free path λ, which isn't calculated. Correlations that make electrons heavier are left out."], "structure": {"cell": {"a": 9.63, "b": 5.531, "c": 7.386, "beta": 122.22}, "sites": [["Mg", "2a", 0, 0, 0], ["Mg", "2a", 0.1435, 0, 0.6472], ["Pt", "2a", 0.4886, 0, 0.9996], ["Pt", "2a", 0.5625, 0, 0.4357], ["Pt", "4b", 0.2858, 0.2425, 0.0829], ["Pt", "4b", 0.3774, 0.2496, 0.6113], ["Si", "2a", 0.6212, 0, 0.7843], ["Si", "2a", 0.7489, 0, 0.3128]], "relaxed_in": "r²SCAN", "starting_structure": "a calculated one from the Alexandria database"}, "values": {"plasma_frequency_eV": 3.43, "rms_fermi_velocity_1e5_m_per_s": 5.26, "resistivity_times_mean_free_path_1e-16_ohm_m2": 23.4, "lowest_plasma_frequency_eV": 3.02, "highest_plasma_frequency_eV": 3.8, "resistivity_times_mean_free_path_along_best_axis_1e-16_ohm_m2": 19.5, "resistivity_times_mean_free_path_along_worst_axis_1e-16_ohm_m2": 29.2}, "ground_state": {"method": "r²SCAN", "program": "dft", "energy_above_hull_meV_per_atom": 87, "magnetic_order": "none"}, "notes_on_the_results": {"notes": ["The plasma frequency is 3.80 eV at 8° from the normal to the ab plane, 3.43 at 8° from a and 3.02 along b, with a root mean square of 3.43. On their own k-mesh, these sums have 0.27 states per eV and atom at the Fermi level.", "The resistivity times λ is 19.5 × 10⁻¹⁶ Ω m² at 19° from the normal to the ab plane, 23.6 at 19° from a and 29.2 along b, with a harmonic mean of 23.4."]}, "run_times": {"this_property": ["r²SCAN single point with band energies, 3 runs (10 atoms, 288 k-points): from 13 s (bands at 140 k-points) to 23 s (bands at 320 k-points) on 16 vCPUs (AMD EPYC), summing to 57 s.", "BoltzTraP2, band interpolation and Boltzmann transport, 2 runs (10 atoms, 4 bands): 4 s (140 irreducible k-points) and 4 s (355 irreducible k-points) on 4 vCPUs (AMD EPYC).", "Together these used 16 vCPU-minutes."]}}